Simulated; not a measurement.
{"formula": "Zr4Sb2AsP", "space_group": "P-3m1", "property": "phonon-limited electrical resistivity", "method": {"name": "Harmonic phonons and their coupling to the electrons by linear response in r²SCAN, without spin–orbit coupling, and then the Boltzmann equation, whose result our own script scales to the converged plasma energy", "program": "dft", "known_error": "In our tests it gave 0.35 to 1.6 times the measured resistivities of 37 compounds, and typically 0.85 times."}, "notes": ["Sb and As are ordered here on sites with like surroundings, over which a real sample may mix them at random. The resistivity is the ordered model's. Scattering by disorder is left out, and can far outweigh the phonons', so the disordered alloy's may be many times higher.", "The mesh of phonons stands for a supercell 12 Å wide. The electrons' smearing of 0.4 eV, with which the phonons were calculated, can hide a weak charge-density wave. For the sums over the Fermi surface, the phonons and their coupling were interpolated onto a much denser mesh.", "The resistivity that is given without an axis is the inverse of the conductivity's mean over directions, the mean free path is a mean too, and the plasma energy a root mean square.", "In our tests on 20 superconductors, λ in r²SCAN was typically 1.5 times the value inferred from experiment."], "caution": "Some of these results are doubtful; see the notes after them.", "structure": {"cell": {"a": 3.886, "c": 13.368}, "sites": [["Zr", "2d", "1/3", "2/3", 0.1097], ["Zr", "2d", "1/3", "2/3", 0.3992], ["Sb", "2d", "1/3", "2/3", 0.7468], ["As", "1a", 0, 0, 0], ["P", "1b", 0, 0, 0.5]], "relaxed_in": "r²SCAN", "starting_structure": "a calculated one from the Open Quantum Materials Database"}, "values": {"resistivity_300K_microohm_cm": 36, "resistivity_by_axis_300K_microohm_cm": {"a": 32, "c": 48}, "resistivity_rise_300K_percent_per_K": 0.37, "resistivity_77K_microohm_cm": 5.1, "resistivity_of_8nm_wire_along_best_of_three_axes_300K_microohm_cm": 68, "current_weighted_mean_free_path_300K_nm": 12, "drude_lifetime_300K_fs": 24, "electronic_thermal_conductivity_by_wiedemann_franz_300K_W_per_m_K": 20, "plasma_energy_eV": 2.4, "plasma_energy_by_axis_eV": {"a": 2.6, "c": 2.0}, "root_mean_square_fermi_speed_1e6_m_per_s": 0.4, "states_of_both_spins_at_fermi_level_per_eV_per_atom": 0.3, "electron_phonon_coupling_lambda": 0.17, "transport_electron_phonon_coupling": 0.2, "phonon_energy_below_which_half_of_the_transport_coupling_lies_meV": 20, "phonon_energy_below_which_half_of_the_resistivity_at_77K_lies_meV": 17}, "ground_state": {"method": "r²SCAN", "program": "dft", "energy_above_hull_meV_per_atom": 2, "magnetic_order": "none"}, "notes_on_the_results": {"notes": ["The density of states is averaged over much less than 0.1 eV, and a mean over that range differs from it.", "In μΩ cm, the resistivity is 1207 times the transport coupling, λ_tr, over the square of the plasma energy in eV, times 0.94 for how fully 300 K excites the phonons, and times 0.92 for the rest: the current favours the states that scatter least, and the bands change within kT of the Fermi level. The rise with temperature and the value at 77 K are by Ziman's formula, which at 77 K lay 10 to 80% above the full Boltzmann equation in our tests.", "The wire is a square one along a, the best of three directions at right angles, whose walls scatter every electron diffusely. Wires in other directions may differ: in our two tests on cubic metals, they gave up to 7% more in NiAl, and about twice as much in ReO₃.", "The mean free path isn't scaled to the converged plasma energy, and its convergence with the mesh for the Fermi surface wasn't checked. With an eighth of the points on the mesh for the Fermi surface, the resistivity comes out within 1%, and the wire's differs by under 1%. The full mesh's density of states is within 3% of the converged one. The phonons' own mesh wasn't refined. The phonons were calculated directly at none of the wavevectors that would double the primitive cell, so an instability there could be missed."]}, "run_times": {"this_property": ["r²SCAN single point, 2 runs (8 atoms): 8 s (72 k-points) and 21 s (676 k-points) on 4 vCPUs (Intel Xeon).", "r²SCAN relaxation (8 atoms, 225 k-points, 2 steps): 16 s on 4 vCPUs (Intel Xeon).", "r²SCAN DFPT electron–phonon coupling with its ground state, Boltzmann resistivity and Eliashberg equations (8 atoms, 243 k-points, 9-point q-mesh, 4,608-point fine k- and q-mesh): 18 min on 60 vCPUs (Intel Xeon).", "Together these used 18 vCPU-hours."]}}